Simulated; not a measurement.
{"formula": "Ti4MoAu3", "space_group": "P4/mmm", "property": "magnetic moments under pressure", "method": {"name": "r²SCAN, from cells of slightly less and more volume with the shape and atoms relaxed, at 0 K", "program": "dft", "known_error": "In our tests of r²SCAN on three strongly magnetic metals, the net moment's fall with pressure was within 12% of the measured one in two of them, but three times too small in YFe₂, and in 29 crystals whose d ln m/d ln V was 1 or more, another meta-GGA found no magnetic order in half, and typically differed by a factor of two in the rest."}, "notes": ["The values leave out spin–orbit coupling.", "The remaining notes are on the crystal's structure and ground state.", "r²SCAN can give a metal moments that are too large, or that the real one lacks, and can choose the wrong order."], "structure": {"cell": {"a": 3.175, "c": 13.338}, "sites": [["Ti", "2g", 0, 0, 0.1108], ["Ti", "2g", 0, 0, 0.3702], ["Mo", "1c", 0.5, 0.5, 0], ["Au", "1d", 0.5, 0.5, 0.5], ["Au", "2h", 0.5, 0.5, 0.237]], "relaxed_in": "r²SCAN", "starting_structure": "a calculated one from the Alexandria database"}, "values": {"log_moment_slope_with_log_volume": 1.37, "hydrostatic_bulk_modulus_GPa": 151}, "ground_state": {"method": "r²SCAN", "program": "dft", "energy_above_hull_meV_per_atom": 53, "magnetic_order": "ferromagnetic"}, "notes_on_the_results": {"notes": ["With 2% less and more volume (steps of 0.02 in ln V), and the shape and atoms relaxed, in the same magnetic order, the pressure changes by +3.17 and −2.88 GPa, which is a bulk modulus of 151 GPa. Each 1% of volume changes a by 0.30% and c by 0.39%.", "The integral of the spin density's size, which is 0.36 μB per atom, changes by −2.54% when squeezed and by +2.96% when stretched, so d ln m/d ln V is 1.37. The net moment changes by −0.062 and +0.069 μB per formula unit."]}, "run_times": {"this_property": ["r²SCAN relaxation in a fixed cell, 7 runs (8 atoms, 676 k-points, spin-polarised): from 18 s (3 steps) to 38 s (4 steps) on 16 vCPUs (Intel Xeon), summing to 2.9 min."]}}